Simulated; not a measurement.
{"formula": "V3Ir", "space_group": "Pm-3n", "property": "phonon-limited electrical resistivity", "method": {"name": "Harmonic phonons and their coupling to the electrons by linear response in r²SCAN, without spin–orbit coupling, and then the Boltzmann equation, whose result our own script scales to the converged plasma energy", "program": "dft", "known_error": "In our tests it gave 0.35 to 1.6 times the measured resistivities of 37 compounds, and typically 0.85 times."}, "notes": ["The mesh of phonons stands for a supercell 14 Å wide. The electrons' smearing of 0.4 eV, with which the phonons were calculated, can hide a weak charge-density wave. For the sums over the Fermi surface, the phonons and their coupling were interpolated onto a much denser mesh.", "The wire is a square one along an edge of the cubic cell, whose walls scatter every electron diffusely. Wires in other directions may differ: in our two tests on cubic metals, they gave up to 7% more in NiAl, and about twice as much in ReO₃.", "Spin–orbit coupling is left out, which may matter with Ir.", "In our tests on 20 superconductors, λ in r²SCAN was typically 1.5 times the value inferred from experiment."], "caution": "Some of these results are doubtful; see the notes after them.", "values": {"resistivity_300K_microohm_cm": 17, "resistivity_rise_300K_percent_per_K": 0.4, "resistivity_77K_microohm_cm": 1.5, "resistivity_of_8nm_wire_along_best_of_three_axes_300K_microohm_cm": 32, "current_weighted_mean_free_path_300K_nm": 8.4, "drude_lifetime_300K_fs": 18, "electronic_thermal_conductivity_by_wiedemann_franz_300K_W_per_m_K": 44, "plasma_energy_eV": 4.0, "root_mean_square_fermi_speed_1e6_m_per_s": 0.44, "states_of_both_spins_at_fermi_level_per_eV_per_atom": 0.42, "electron_phonon_coupling_lambda": 0.23, "transport_electron_phonon_coupling": 0.24, "phonon_energy_below_which_half_of_the_transport_coupling_lies_meV": 28, "phonon_energy_below_which_half_of_the_resistivity_at_77K_lies_meV": 23}, "structure": {"cell": {"a": 4.756}, "sites": [["V", "6c", 0.25, 0, 0.5], ["Ir", "2a", 0, 0, 0]], "relaxed_in": "r²SCAN", "starting_structure": "a measured one from the Crystallography Open Database"}, "ground_state": {"method": "r²SCAN", "program": "dft", "energy_above_hull_meV_per_atom": 0, "magnetic_order": "none"}, "notes_on_the_results": {"notes": ["A separate calculation in PBEsol, with spin–orbit coupling, gave 27 μΩ cm at 300 K, so either value may be well off.", "The density of states is averaged over much less than 0.1 eV, and a mean over that range differs from it.", "In μΩ cm, the resistivity is 1207 times the transport coupling, λ_tr, over the square of the plasma energy in eV, times 0.91 for how fully 300 K excites the phonons, and times 1.01 for the rest: the current favours the states that scatter least, and the bands change within kT of the Fermi level. The rise with temperature and the value at 77 K are by Ziman's formula, which at 77 K lay 10 to 80% above the full Boltzmann equation in our tests.", "The mean free path isn't scaled to the converged plasma energy, and its convergence with the mesh for the Fermi surface wasn't checked. With an eighth of the points on the mesh for the Fermi surface, the resistivity comes out 7% higher, and the wire's differs by 2%. That is usually mostly the coarser mesh's own error, and no error bar. The full mesh's density of states is within 3% of the converged one. The phonons' own mesh wasn't refined. The phonons were calculated directly at none of the wavevectors that would double the primitive cell, so an instability there could be missed.", "The remaining notes are on the crystal's structure and ground state.", "Learned potentials relaxed some other structures of this formula and put them higher, and DFT didn't calculate them, so one may still be lower."]}, "run_times": {"this_property": ["r²SCAN single point, 2 runs (8 atoms): 7 s (5×5×5 k-mesh) and 10 s (864 k-points) on 4 vCPUs (AMD EPYC).", "r²SCAN relaxation (8 atoms, 500 k-points, 2 steps): 8 s on 4 vCPUs (AMD EPYC).", "r²SCAN DFPT electron–phonon coupling with its ground state, Boltzmann resistivity and Eliashberg equations (8 atoms, 6×6×6 k-mesh, 3×3×3 q-mesh, 18×18×18 fine k- and q-mesh): 77 min on 16 vCPUs (Intel Xeon).", "Together these used 21 vCPU-hours."]}}